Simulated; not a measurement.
{"formula": "PdGeSeS2", "space_group": "C2/m", "property": "refractive index and optical absorption", "method": {"name": "r²SCAN+rVV10 by independent particles, moved to HSE06's gap, without excitons, local fields, phonons or spin–orbit coupling", "program": "dft", "known_error": "In our tests on 54 crystals with direct gaps over 1.2 eV, it missed the refractive index measured below the gap by 3% on average, while Abbe numbers were about a quarter too high, and absorption near the edge was often only half the measured."}, "notes": ["Local fields would lower the index and the absorption most for light polarised perpendicular to its chains.", "The onsets share the error of HSE06's gap. In our tests on nine compounds of Pd, Pt or Ir without moments, none an oxide, fluoride or chloride, HSE06 missed the measured gap by 0.3 eV on average, either way.", "Coordinates of k are in the reciprocal axes of the conventional cell.", "The remaining notes are on the crystal's structure and ground state.", "The gap in r²SCAN+rVV10 is typically 20 to 30% too narrow, by our tests."], "structure": {"cell": {"a": 14.324, "b": 3.502, "c": 9.364, "beta": 107.33}, "sites": [["Pd", "4i", 0.1174, 0, 0.4823], ["Ge", "4i", 0.4152, 0, 0.1904], ["Se", "4i", 0.4118, 0, 0.7071], ["S", "4i", 0.1294, 0, 0.9646], ["S", "4i", 0.3251, 0, 0.3476]], "relaxed_in": "r²SCAN+rVV10", "starting_structure": "a calculated one from the Open Quantum Materials Database"}, "values": {"refractive_index_at_long_wavelengths": 2.81, "electronic_permittivity": 7.9, "refractive_index_at_589_nm": 3.2, "refractive_index_at_589_nm_by_polarisation": {"along a": 2.81, "along b": 3.38, "perpendicular to the ab plane": 3.39}, "birefringence_at_long_wavelengths": 0.453, "birefringence_at_589_nm": 0.582, "abbe_number": null, "onset_of_direct_absorption_at_1_per_μm_eV": 2.36, "onset_above_band_gap_eV": 0.32, "onset_of_direct_absorption_at_10_per_μm_eV": 2.62, "direct_absorption_at_589_nm_per_μm": 0, "efficiency_of_an_ideal_solar_cell_0.5_μm_thick_by_direct_absorption_percent": 13.1}, "ground_state": {"method": "r²SCAN+rVV10", "program": "dft", "energy_above_hull_meV_per_atom": 2, "magnetic_order": "none"}, "notes_on_the_results": {"notes": ["Every transition is moved up by 0.70 eV, which makes the least direct gap 2.25 eV, as in HSE06. The band gap in HSE06 is 2.04 eV, and without phonons nothing is absorbed between the two.", "The transition across r²SCAN+rVV10's least direct gap, at the zone-boundary point k = (0, 0, 0.5), is forbidden or nearly so: its Kane energy 2|p|²/m is under 0.01 eV. The first transition at that point whose mean Kane energy is 1 eV or more lies 0.93 eV higher.", "Some polarisation reaches 1 per μm at 2.31 eV, and at 2.55 eV all of them do, a spread of 0.24 eV. The first polarisation lies at 22° from a and the last along b, 90° apart.", "Up to 9 eV, the mean ε₂, smoothed by 0.1 eV, has peaks of 13 at 3.6 eV, 7.8 at 5.5 eV and 7.4 at 7.2 eV.", "The mean index rises by 0.6041 from 656 to 486 nm, for an Abbe number of 3.7, which doesn't count, since the crystal absorbs at or near those wavelengths.", "Sunlight (AM1.5G) offers 13.7 mA/cm² above the band gap of 2.04 eV, of which a film 500 nm thick on a mirror, with no reflection at its front, absorbs 8.2 by direct transitions. With only the radiative loss of a perfect absorber with that gap, a film's efficiency would be 13.1%."]}, "run_times": {"this_property": ["HSE06 single point with band energies (10 atoms, 60 k-points, bands at 6 k-points): 33 s on 16 vCPUs (AMD EPYC).", "r²SCAN+rVV10 single point with independent-particle optics, 2 runs (10 atoms, 96 k-points): 31 s (1 k-point for the optics, 28 empty bands) and 8.1 min (53 empty bands, k·p interpolation between the k-points) on 4 vCPUs (AMD EPYC).", "Together these used 43 vCPU-minutes."]}}